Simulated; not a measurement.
{"formula": "CuScW2O8", "space_group": "P-1", "property": "electric field gradients and quadrupole couplings", "method": {"name": "r²SCAN", "program": "dft", "known_error": "In our tests on 74 crystals, 83 quadrupole couplings of various elements lay typically 10% from the measured ones, and within 25% four times in five, though small ones can be far off."}, "notes": ["The gradients are for atoms at rest. Vzz is the tensor's principal value of largest size. A coupling is the size of eQVzz/h, for the isotope's tabulated quadrupole moment Q (Stone, IAEA, INDC(NDS)-0833, 2021). A site's number counts its element's sites in the structure's order.", "Spin–orbit coupling is left out, which can move the gradients at and beside W. In our tests it moved some heavy elements' by next to nothing, and Bi's in Bi₂Se₃ by over half.", "We haven't compared a gradient at W with measurement, so the known error doesn't cover it.", "The remaining notes are on the crystal's structure and ground state.", "r²SCAN binds monovalent Cu in oxides too weakly against divalent Cu and the metal, by about 0.1 eV for each Cu atom in our test against measurement. So it makes Cu₂O unstable against CuO and Cu, though the real one is stable.", "r²SCAN puts Cu's and Ag's filled d levels too high, so such a compound's gap is typically 0.8 to 1.5 eV too narrow, and can close."], "caution": "Some of these results are doubtful; see the notes after them.", "values": {"sites": {"Cu": {"Vzz_1e21_V_per_m2": -9.02, "asymmetry": 0.23, "Vzz_axis": "towards a neighbouring O", "isotope": "63Cu", "quadrupole_coupling_size_MHz": 48.0, "highest_NQR_line_MHz": 24.2}, "Sc": {"Vzz_1e21_V_per_m2": -3.0, "asymmetry": 0.98, "isotope": "45Sc", "quadrupole_coupling_size_MHz": 15.9, "highest_NQR_line_MHz": 3.06}, "W": {"Vzz_1e21_V_per_m2": 19.1, "asymmetry": 0.61}, "O1": {"Vzz_1e21_V_per_m2": -2.86, "asymmetry": 0.68, "isotope": "17O", "quadrupole_coupling_size_MHz": 1.77, "highest_NQR_line_MHz": 0.493}, "O2": {"Vzz_1e21_V_per_m2": 1.03, "asymmetry": 0.85, "isotope": "17O", "quadrupole_coupling_size_MHz": 0.639, "highest_NQR_line_MHz": 0.173}, "O3": {"Vzz_1e21_V_per_m2": -1.34, "asymmetry": 0.89, "isotope": "17O", "quadrupole_coupling_size_MHz": 0.829, "highest_NQR_line_MHz": 0.223}, "O4": {"Vzz_1e21_V_per_m2": 4.3, "asymmetry": 0.71, "isotope": "17O", "quadrupole_coupling_size_MHz": 2.66, "highest_NQR_line_MHz": 0.738}}}, "structure": {"cell": {"a": 4.983, "b": 5.815, "c": 5.874, "alpha": 69.3, "beta": 65.46, "gamma": 89.54}, "sites": [["Cu", "1a", 0, 0, 0], ["Sc", "1e", 0.5, 0.5, 0], ["W", "2i", 0.2581, 0.8197, 0.4863], ["O", "2i", 0.1678, 0.1767, 0.2967], ["O", "2i", 0.2521, 0.6954, 0.251], ["O", "2i", 0.2784, 0.5617, 0.7531], ["O", "2i", 0.343, 0.0324, 0.7026]], "relaxed_in": "r²SCAN", "starting_structure": "a calculated one from the Alexandria database"}, "ground_state": {"method": "r²SCAN", "program": "dft", "energy_above_hull_meV_per_atom": 28, "magnetic_order": "none"}, "notes_on_the_results": {"notes": ["By Löwdin's projections, Cu's d orbitals hold 9.68 electrons, and dxy + dx²−y² − (dxz + dyz)/2 − dz² is +0.24, with z along the axis of Vzz. These counts move charge from anions to cations, so they compare only between sites with like neighbours, and to about 0.03 electron. A positive imbalance makes Vzz more positive, but uneven p orbitals, which aren't counted, often outweigh it.", "Where the asymmetry is near 1, Vzz's sign and axis say little.", "The remaining notes are on the crystal's structure and ground state.", "Another structure of this formula, one from the Materials Project in space group C2/c, lies 26 meV per atom below the crystal."]}, "run_times": {"this_property": ["r²SCAN single point with electric field gradients (12 atoms, 336 k-points): 11 s on 16 vCPUs (AMD EPYC).", "r²SCAN single point (12 atoms, 336 k-points): 15 s on 16 vCPUs (AMD EPYC).", "Together these used 6.9 vCPU-minutes."]}}